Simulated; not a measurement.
{"material": "amorphous Sn₇₃W₁₉In₈ oxide", "nominal_atomic_percent": {"In": 2.54, "O": 68.25, "Sn": 23.17, "W": 6.03}, "how_its_cells_were_made": "The learned potential PET-MAD-S 1.6 cooled 6 melts of about 99 atoms (starting temperature 3500 to 3800 K) at 77 to 84 K/ps, with its pressure corrected to DFT's, to 45% of their starting temperature, and then to 300 K in a few ps. VASP, in r²SCAN+rVV10 without spin, then relaxed each glass's atoms and volume at 0 K. Springs kept the hot anions from pairing. So fast a quench leaves more disorder than a real glass has, and the composition may really crystallise or unmix.", "cell": "Number 3 of 6. One cell's values scatter about the glass's.", "atoms_in_the_cell": {"In": 4, "O": 70, "Sn": 23, "W": 6}, "structure": {"method": "A learned potential's quench, last relaxed in r²SCAN+rVV10 by our DFT code.", "cubic_cell_side_angstrom": 11.052, "positions_angstrom": {"In": [[6.68, 2.91, 3.21], [6.33, 0.16, 0.58], [1.16, 10.14, 0.77], [10.49, 8.9, 4.43]], "O": [[1.77, 6.52, 3.3], [7.44, 10.3, 10.21], [1.53, 2.46, 8.44], [9.97, 9.82, 6.24], [9.06, 2.95, 9.28], [0.59, 4.5, 2.35], [7.75, 10.16, 2.4], [8.2, 1.49, 0.82], [8.61, 7.94, 0.7], [6.98, 9.61, 5.29], [10.66, 10.84, 3.65], [2.82, 2.53, 3.26], [9.82, 6.04, 2.95], [1.87, 1.06, 5.46], [5.94, 7.65, 10.16], [1.51, 4.98, 9.65], [10.56, 1.64, 6.8], [4.16, 3.48, 9.51], [6.62, 5.37, 9.05], [4.57, 9.69, 4.2], [7.06, 2.02, 7.41], [3.35, 9.2, 6.98], [0.24, 7.01, 5.53], [9.75, 10.82, 8.93], [4.45, 9.57, 9.69], [3.99, 6.08, 7.84], [8.3, 8.07, 9.14], [6.22, 7.54, 3.8], [4.56, 1.07, 10.98], [1.24, 10.57, 7.66], [8.38, 3.7, 2.22], [6.06, 8.1, 6.94], [0.23, 4.23, 7.06], [8.67, 7.2, 6.41], [5.14, 3.99, 7.24], [2.41, 2.46, 0.22], [3.62, 7.07, 5.18], [10.25, 5.88, 8.61], [5.39, 0.72, 5.42], [2.11, 0.46, 2.08], [5.26, 3.35, 1.75], [5.72, 9.24, 1.32], [4.43, 5.78, 10.71], [2.77, 4.29, 5.67], [5.47, 0.92, 2.44], [7.87, 1.26, 3.79], [6.49, 5.93, 5.67], [1.74, 9.0, 4.52], [10.17, 10.63, 0.79], [10.55, 2.09, 2.62], [4.37, 5.05, 3.69], [5.98, 10.63, 7.77], [6.81, 3.35, 10.67], [2.76, 9.03, 1.52], [8.85, 5.08, 10.98], [1.32, 7.91, 7.93], [4.25, 7.17, 1.98], [0.04, 8.42, 2.33], [2.14, 10.98, 10.04], [2.58, 7.82, 10.13], [6.71, 6.22, 1.33], [4.1, 1.54, 7.7], [0.68, 3.32, 4.53], [2.93, 4.77, 1.6], [0.09, 8.7, 10.27], [10.82, 3.3, 10.95], [8.57, 8.04, 3.98], [9.19, 4.57, 5.14], [5.76, 3.2, 5.05], [0.47, 6.28, 0.51]], "Sn": [[2.59, 9.42, 8.84], [2.38, 4.45, 3.62], [1.43, 2.75, 6.39], [4.89, 5.31, 1.68], [4.63, 5.23, 5.7], [9.97, 3.9, 3.45], [9.25, 0.56, 2.36], [7.62, 6.56, 10.47], [10.93, 3.77, 8.98], [3.16, 1.69, 9.53], [10.06, 5.75, 6.49], [2.04, 7.81, 6.1], [1.13, 1.25, 3.63], [6.4, 10.86, 3.82], [0.77, 6.91, 9.59], [1.43, 4.18, 0.48], [5.07, 9.85, 6.22], [3.75, 1.8, 1.64], [6.45, 9.1, 8.88], [4.26, 8.26, 0.23], [3.32, 8.32, 3.36], [9.27, 9.44, 10.43], [7.27, 8.09, 2.2]], "W": [[0.25, 6.66, 2.26], [10.61, 11.01, 7.39], [8.47, 3.25, 11.01], [7.2, 7.61, 5.42], [5.55, 2.18, 6.68], [4.83, 5.07, 9.06]]}}, "density": {"method": "The volume that VASP's r²SCAN+rVV10 gave after the learned potential's quench.", "known_error": "It was 4% from the measured density (root mean square) in 45 oxide glasses and dense films.", "g_per_cm3": 6.66}, "thermal_conductivity": {"method": "Calculated by the harmonic theory of Allen and Feldman, in r²SCAN+rVV10 without spin, by our plane-wave PAW DFT code. That relaxed the cell's atoms again at its volume, to 0.003 eV/Å, and found its force constants by perturbation theory, at 500 eV and Γ. They were interpolated to 4×4×4 wavevectors, with the long-ranged forces of the Born charges. A mode's diffusivity sums its couplings to the others by the heat flux, and we gave that sum's delta function a Gaussian's standard deviation of 1.1 meV, which is four spacings of the lower half of the modes. The modes have Bose–Einstein statistics, and the structure is frozen at every temperature. Anharmonicity, the long free paths of sound waves, any electrons' heat and a film's interfaces are left out.", "known_error": "It usually reads low, and it failed its check on films. For about 55 bulk oxide glasses at room temperature, it gave a median 0.8 of the measured value, and 0.65 to 1.1 for eight in ten. About a quarter of those were measured as diffusivities, which we multiplied by our own heat capacities. For 19 oxide and nitride films the median was 0.8 too, but that range was 0.5 to 1.6, and it predicted the changes between one laboratory's films no better than assuming none. In–Zn and In–Ga–Zn oxides read 0.45 to 0.75, and no oxide of Hf or Zr could be checked. Other temperatures are nearly unchecked, and the cold values can be much lower still, as Si₃N₄'s was at 100 K.", "at_300_k_w_per_m_k": 0.7, "along_x_y_and_z_at_300_k_w_per_m_k": [0.621, 0.697, 0.783], "by_temperature_w_per_m_k": {"100 K": 0.38, "150 K": 0.507, "200 K": 0.595, "250 K": 0.657, "300 K": 0.7, "400 K": 0.755, "500 K": 0.785, "600 K": 0.803}}, "dielectric_response": {"method": "Perturbation theory in r²SCAN+rVV10 by our DFT code, on a shifted 2×2×2 mesh, with the ions' part from the harmonic modes at Γ. One soft mode can dominate that part in a cell.", "known_error": "These weren't themselves checked against measurements. In 356 oxide cells both constants were a median 2% above those of a method in VASP, whose static constant erred by about 25% against measured oxides. That one was 1.6 to 1.8 times too high for five of nine films with much La or Zr, and only 0.4 to 0.6 of the four highest measured constants, those of Nb₂O₅, SrTa₂O₆, LaLuO₃ and a bismuth borate.", "electronic_dielectric_constant": 4.2, "static_dielectric_constant": 15.5, "mean_born_charges_e": {"In": 3.5, "O": -2.04, "Sn": 4.22, "W": 5.25}}, "run_times": ["r²SCAN+rVV10 relaxation, perturbation theory with a field and Allen–Feldman sums in our DFT code (103 atoms): 667 s on 16 vCPUs (AMD EPYC)."]}